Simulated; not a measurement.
{"formula": "Ge2V2O7", "space_group": "C2/c", "property": "shifts of the vibrations at Γ with pressure", "method": {"name": "harmonic modes at Γ, from force constants by displacements in r²SCAN+U, in cells with 2% less and more volume, with the shape and atoms relaxed, in the same magnetic order", "program": "The DFT code, with our own scripts for the modes and their slopes", "known_error": "We haven't tested a magnet's slopes against measurement, but in 14 insulators without moments, half of 62 measured slopes, all under 10 cm⁻¹ per GPa, were met within 0.4."}, "notes": ["A Grüneisen parameter is −d ln ν/d ln V, and a slope is that times the frequency over the bulk modulus, both at zero pressure and 0 K.", "In our tests, two codes' Grüneisen parameters differed by up to 0.15 for lines above 170 cm⁻¹, and mostly by up to 0.4 for those from 90 to 150, and none under 90 was compared. For a line near 90 cm⁻¹ that pressure softens fast, they were −5.9 and −4.4.", "Polar modes are taken at their transverse frequencies.", "The cell's angles change too, so the axes' changes needn't add up to the volume's.", "The remaining notes are on the crystal's structure and ground state.", "In our tests on oxides, the gap in r²SCAN with a U missed measured ones by 0.5 eV on average, and was about as often too wide as too narrow.", "r²SCAN+U can choose the wrong magnetic order, or give one to a crystal that really has none."], "structure": {"cell": {"a": 7.238, "b": 8.256, "c": 9.985, "beta": 110.05}, "sites": [["Ge", "8f", 0.1966, -0.0024, 0.2058], ["V", "8f", 0.0529, 0.3268, 0.9795], ["O", "4e", 0, 0.0752, 0.25], ["O", "8f", 0.099, 0.4776, 0.1354], ["O", "8f", 0.1482, 0.1833, 0.6152], ["O", "8f", 0.245, 0.1518, 0.099]], "relaxed_in": "r²SCAN+U (U = 1 eV on V)", "starting_structure": "a calculated one from the Materials Project"}, "values": {"highest_mode_slope_cm-1_per_GPa": 8.6, "highest_mode_gruneisen_parameter": 0.79, "least_gruneisen_parameter_of_modes_from_50_cm-1": null, "modes": [{"frequency_cm-1": 79, "symmetry": "Au", "allowed_in": "infrared", "gruneisen_parameter": -4.7, "slope_cm-1_per_GPa": -4.4, "kinetic_energy_and_motion": "O 74%, Ge 21%"}, {"frequency_cm-1": 87, "symmetry": "Bg", "allowed_in": "Raman", "gruneisen_parameter": -1.2, "slope_cm-1_per_GPa": -1.3, "kinetic_energy_and_motion": "Ge 54%, O 32%"}, {"frequency_cm-1": 88, "symmetry": "Ag", "allowed_in": "Raman", "gruneisen_parameter": -2.6, "slope_cm-1_per_GPa": -2.7, "kinetic_energy_and_motion": "O 65%, Ge 32%"}, {"frequency_cm-1": 107, "symmetry": "Bu", "allowed_in": "infrared", "gruneisen_parameter": -1.6, "slope_cm-1_per_GPa": -2.1, "kinetic_energy_and_motion": "O 41%, V 35%, Ge 24%"}, {"frequency_cm-1": 110, "symmetry": "Ag", "allowed_in": "Raman", "gruneisen_parameter": null, "slope_cm-1_per_GPa": null, "kinetic_energy_and_motion": "O 74%, Ge 24%"}, {"frequency_cm-1": 112, "symmetry": "Bg", "allowed_in": "Raman", "gruneisen_parameter": -1.1, "slope_cm-1_per_GPa": -1.4, "kinetic_energy_and_motion": "O 69%, Ge 29%"}, {"frequency_cm-1": 131, "symmetry": "Bu", "allowed_in": "infrared", "gruneisen_parameter": -0.7, "slope_cm-1_per_GPa": -1.0, "kinetic_energy_and_motion": "O 78%"}, {"frequency_cm-1": 136, "symmetry": "Au", "allowed_in": "infrared", "gruneisen_parameter": 0.0, "slope_cm-1_per_GPa": 0.0, "kinetic_energy_and_motion": "V 65%, O 30%"}, {"frequency_cm-1": 146, "symmetry": "Bg", "allowed_in": "Raman", "gruneisen_parameter": -1.0, "slope_cm-1_per_GPa": -1.7, "kinetic_energy_and_motion": "O 46%, Ge 44%"}, {"frequency_cm-1": 175, "symmetry": "Ag", "allowed_in": "Raman", "gruneisen_parameter": -0.36, "slope_cm-1_per_GPa": -0.8, "kinetic_energy_and_motion": "Ge 53%, V 26%, O 21%"}, {"frequency_cm-1": 176, "symmetry": "Bu", "allowed_in": "infrared", "gruneisen_parameter": -1.03, "slope_cm-1_per_GPa": -2.2, "kinetic_energy_and_motion": "O 39%, Ge 32%, V 28%"}, {"frequency_cm-1": 178, "symmetry": "Bg", "allowed_in": "Raman", "gruneisen_parameter": -0.06, "slope_cm-1_per_GPa": -0.1, "kinetic_energy_and_motion": "O 50%, V 34%, Ge 15%"}, {"frequency_cm-1": 197, "symmetry": "Au", "allowed_in": "infrared", "gruneisen_parameter": -1.2, "slope_cm-1_per_GPa": -2.8, "kinetic_energy_and_motion": "O 74%, Ge 15%"}, {"frequency_cm-1": 199, "symmetry": "Ag", "allowed_in": "Raman", "gruneisen_parameter": -0.47, "slope_cm-1_per_GPa": -1.1, "kinetic_energy_and_motion": "V 40%, Ge 31%, O 29%"}, {"frequency_cm-1": 215, "symmetry": "Bu", "allowed_in": "infrared", "gruneisen_parameter": -0.69, "slope_cm-1_per_GPa": -1.8, "kinetic_energy_and_motion": "O 74%, V 18%"}, {"frequency_cm-1": 223, "symmetry": "Au", "allowed_in": "infrared", "gruneisen_parameter": 0.09, "slope_cm-1_per_GPa": 0.2, "kinetic_energy_and_motion": "V 50%, O 46%"}, {"frequency_cm-1": 231, "symmetry": "Au", "allowed_in": "infrared", "gruneisen_parameter": -0.03, "slope_cm-1_per_GPa": -0.1, "kinetic_energy_and_motion": "Ge 62%, O 31%"}, {"frequency_cm-1": 232, "symmetry": "Bg", "allowed_in": "Raman", "gruneisen_parameter": 0.28, "slope_cm-1_per_GPa": 0.8, "kinetic_energy_and_motion": "O 54%, V 25%, Ge 20%"}, {"frequency_cm-1": 241, "symmetry": "Ag", "allowed_in": "Raman", "gruneisen_parameter": 0.59, "slope_cm-1_per_GPa": 1.7, "kinetic_energy_and_motion": "V 77%, O 18%"}, {"frequency_cm-1": 252, "symmetry": "Bg", "allowed_in": "Raman", "gruneisen_parameter": -0.3, "slope_cm-1_per_GPa": -0.9, "kinetic_energy_and_motion": "O 49%, V 43%"}, {"frequency_cm-1": 264, "symmetry": "Ag", "allowed_in": "Raman", "gruneisen_parameter": -0.19, "slope_cm-1_per_GPa": -0.6, "kinetic_energy_and_motion": "O 67%, Ge 23%"}, {"frequency_cm-1": 266, "symmetry": "Bu", "allowed_in": "infrared", "gruneisen_parameter": -0.11, "slope_cm-1_per_GPa": -0.3, "kinetic_energy_and_motion": "O 64%, Ge 30%"}, {"frequency_cm-1": 272, "symmetry": "Bg", "allowed_in": "Raman", "gruneisen_parameter": -0.59, "slope_cm-1_per_GPa": -1.9, "kinetic_energy_and_motion": "O 61%, V 28%"}, {"frequency_cm-1": 283, "symmetry": "Bu", "allowed_in": "infrared", "gruneisen_parameter": -0.56, "slope_cm-1_per_GPa": -1.9, "kinetic_energy_and_motion": "O 61%, Ge 21%, V 18%"}, {"frequency_cm-1": 283, "symmetry": "Au", "allowed_in": "infrared", "gruneisen_parameter": 0.37, "slope_cm-1_per_GPa": 1.2, "kinetic_energy_and_motion": "O 58%, Ge 33%"}, {"frequency_cm-1": 302, "symmetry": "Bg", "allowed_in": "Raman", "gruneisen_parameter": 1.16, "slope_cm-1_per_GPa": 4.2, "kinetic_energy_and_motion": "O 63%, Ge 29%"}, {"frequency_cm-1": 317, "symmetry": "Bu", "allowed_in": "infrared", "gruneisen_parameter": -0.19, "slope_cm-1_per_GPa": -0.7, "kinetic_energy_and_motion": "O 89%"}, {"frequency_cm-1": 323, "symmetry": "Ag", "allowed_in": "Raman", "gruneisen_parameter": -0.4, "slope_cm-1_per_GPa": -1.6, "kinetic_energy_and_motion": "O 80%"}, {"frequency_cm-1": 346, "symmetry": "Bg", "allowed_in": "Raman", "gruneisen_parameter": -0.15, "slope_cm-1_per_GPa": -0.6, "kinetic_energy_and_motion": "O 78%, Ge 17%"}, {"frequency_cm-1": 354, "symmetry": "Ag", "allowed_in": "Raman", "gruneisen_parameter": 0.3, "slope_cm-1_per_GPa": 1.2, "kinetic_energy_and_motion": "O 59%, V 26%"}, {"frequency_cm-1": 355, "symmetry": "Au", "allowed_in": "infrared", "gruneisen_parameter": 0.02, "slope_cm-1_per_GPa": 0.1, "kinetic_energy_and_motion": "O 73%, Ge 15%"}, {"frequency_cm-1": 363, "symmetry": "Bg", "allowed_in": "Raman", "gruneisen_parameter": 0.29, "slope_cm-1_per_GPa": 1.3, "kinetic_energy_and_motion": "V 63%, O 25%"}, {"frequency_cm-1": 391, "symmetry": "Bu", "allowed_in": "infrared", "gruneisen_parameter": 0.68, "slope_cm-1_per_GPa": 3.1, "kinetic_energy_and_motion": "V 46%, O 29%, Ge 25%"}, {"frequency_cm-1": 394, "symmetry": "Ag", "allowed_in": "Raman", "gruneisen_parameter": 0.78, "slope_cm-1_per_GPa": 3.7, "kinetic_energy_and_motion": "O 44%, V 42%"}, {"frequency_cm-1": 395, "symmetry": "Au", "allowed_in": "infrared", "gruneisen_parameter": 0.36, "slope_cm-1_per_GPa": 1.7, "kinetic_energy_and_motion": "O 58%, V 31%"}, {"frequency_cm-1": 432, "symmetry": "Au", "allowed_in": "infrared", "gruneisen_parameter": 0.61, "slope_cm-1_per_GPa": 3.1, "kinetic_energy_and_motion": "O 57%, V 33%"}, {"frequency_cm-1": 433, "symmetry": "Ag", "allowed_in": "Raman", "gruneisen_parameter": 0.85, "slope_cm-1_per_GPa": 4.4, "kinetic_energy_and_motion": "O 69%, V 22%"}, {"frequency_cm-1": 438, "symmetry": "Bu", "allowed_in": "infrared", "gruneisen_parameter": 0.65, "slope_cm-1_per_GPa": 3.4, "kinetic_energy_and_motion": "O 56%, V 26%, Ge 19%"}, {"frequency_cm-1": 461, "symmetry": "Bg", "allowed_in": "Raman", "gruneisen_parameter": 1.18, "slope_cm-1_per_GPa": 6.5, "kinetic_energy_and_motion": "O 51%, V 38%"}, {"frequency_cm-1": 473, "symmetry": "Ag", "allowed_in": "Raman", "gruneisen_parameter": 0.13, "slope_cm-1_per_GPa": 0.8, "kinetic_energy_and_motion": "O 57%, Ge 36%"}, {"frequency_cm-1": 485, "symmetry": "Au", "allowed_in": "infrared", "gruneisen_parameter": 0.31, "slope_cm-1_per_GPa": 1.8, "kinetic_energy_and_motion": "O 49%, Ge 44%"}, {"frequency_cm-1": 496, "symmetry": "Bg", "allowed_in": "Raman", "gruneisen_parameter": 0.5, "slope_cm-1_per_GPa": 2.9, "kinetic_energy_and_motion": "O 93%"}, {"frequency_cm-1": 506, "symmetry": "Au", "allowed_in": "infrared", "gruneisen_parameter": 0.73, "slope_cm-1_per_GPa": 4.4, "kinetic_energy_and_motion": "O 70%, V 20%"}, {"frequency_cm-1": 514, "symmetry": "Ag", "allowed_in": "Raman", "gruneisen_parameter": 0.85, "slope_cm-1_per_GPa": 5.2, "kinetic_energy_and_motion": "O 62%, V 22%, Ge 16%"}, {"frequency_cm-1": 524, "symmetry": "Bu", "allowed_in": "infrared", "gruneisen_parameter": 0.78, "slope_cm-1_per_GPa": 4.8, "kinetic_energy_and_motion": "O 67%, V 23%"}, {"frequency_cm-1": 552, "symmetry": "Bg", "allowed_in": "Raman", "gruneisen_parameter": 1.0, "slope_cm-1_per_GPa": 6.6, "kinetic_energy_and_motion": "O 67%, V 20%"}, {"frequency_cm-1": 555, "symmetry": "Ag", "allowed_in": "Raman", "gruneisen_parameter": 1.12, "slope_cm-1_per_GPa": 7.4, "kinetic_energy_and_motion": "O 80%"}, {"frequency_cm-1": 594, "symmetry": "Bu", "allowed_in": "infrared", "gruneisen_parameter": 0.9, "slope_cm-1_per_GPa": 6.4, "kinetic_energy_and_motion": "O 77%"}, {"frequency_cm-1": 596, "symmetry": "Au", "allowed_in": "infrared", "gruneisen_parameter": 1.01, "slope_cm-1_per_GPa": 7.2, "kinetic_energy_and_motion": "O 82%"}, {"frequency_cm-1": 716, "symmetry": "Bu", "allowed_in": "infrared", "gruneisen_parameter": 0.91, "slope_cm-1_per_GPa": 7.8, "kinetic_energy_and_motion": "O 87%; stretches Ge–O"}, {"frequency_cm-1": 737, "symmetry": "Au", "allowed_in": "infrared", "gruneisen_parameter": 0.78, "slope_cm-1_per_GPa": 6.8, "kinetic_energy_and_motion": "O 88%; stretches Ge–O"}, {"frequency_cm-1": 738, "symmetry": "Bu", "allowed_in": "infrared", "gruneisen_parameter": 0.68, "slope_cm-1_per_GPa": 6.0, "kinetic_energy_and_motion": "O 89%; stretches Ge–O"}, {"frequency_cm-1": 748, "symmetry": "Ag", "allowed_in": "Raman", "gruneisen_parameter": 0.91, "slope_cm-1_per_GPa": 8.1, "kinetic_energy_and_motion": "O 90%; stretches Ge–O"}, {"frequency_cm-1": 760, "symmetry": "Bg", "allowed_in": "Raman", "gruneisen_parameter": 0.86, "slope_cm-1_per_GPa": 7.8, "kinetic_energy_and_motion": "O 90%; stretches Ge–O"}, {"frequency_cm-1": 779, "symmetry": "Au", "allowed_in": "infrared", "gruneisen_parameter": 0.73, "slope_cm-1_per_GPa": 6.8, "kinetic_energy_and_motion": "O 88%; stretches Ge–O"}, {"frequency_cm-1": 781, "symmetry": "Ag", "allowed_in": "Raman", "gruneisen_parameter": 0.8, "slope_cm-1_per_GPa": 7.4, "kinetic_energy_and_motion": "O 90%; stretches Ge–O"}, {"frequency_cm-1": 794, "symmetry": "Bg", "allowed_in": "Raman", "gruneisen_parameter": 0.78, "slope_cm-1_per_GPa": 7.4, "kinetic_energy_and_motion": "O 90%; stretches Ge–O"}, {"frequency_cm-1": 847, "symmetry": "Bu", "allowed_in": "infrared", "gruneisen_parameter": 0.52, "slope_cm-1_per_GPa": 5.3, "kinetic_energy_and_motion": "O 90%; stretches Ge–O"}, {"frequency_cm-1": 876, "symmetry": "Ag", "allowed_in": "Raman", "gruneisen_parameter": 0.34, "slope_cm-1_per_GPa": 3.5, "kinetic_energy_and_motion": "O 95%; stretches Ge–O"}, {"frequency_cm-1": 890, "symmetry": "Au", "allowed_in": "infrared", "gruneisen_parameter": 0.34, "slope_cm-1_per_GPa": 3.6, "kinetic_energy_and_motion": "O 90%; stretches Ge–O"}, {"frequency_cm-1": 897, "symmetry": "Bg", "allowed_in": "Raman", "gruneisen_parameter": 0.62, "slope_cm-1_per_GPa": 6.6, "kinetic_energy_and_motion": "O 87%; stretches Ge–O"}, {"frequency_cm-1": 911, "symmetry": "Bu", "allowed_in": "infrared", "gruneisen_parameter": 0.92, "slope_cm-1_per_GPa": 10.0, "kinetic_energy_and_motion": "O 96%; stretches Ge–O"}, {"frequency_cm-1": 918, "symmetry": "Bg", "allowed_in": "Raman", "gruneisen_parameter": 0.79, "slope_cm-1_per_GPa": 8.6, "kinetic_energy_and_motion": "O 95%; stretches Ge–O"}], "bulk_modulus_GPa": 84, "percent_change_of_axes_for_1_percent_of_volume": {"a": 0.84, "b": 0.06, "c": 0.28}}, "ground_state": {"method": "r²SCAN+U", "program": "dft", "energy_above_hull_meV_per_atom": 58, "magnetic_order": "antiferromagnetic"}, "notes_on_the_results": {"notes": ["The line at 110 cm⁻¹ moves too unevenly on the two sides to have a single slope. Squeezing and stretching give Grüneisen parameters of 2.59 and 0.50. Any other figure for such a line is the mean of the two sides', and counts as no value.", "A separate calculation of its harmonic spectrum, by frozen waves, found no imaginary mode at its own wavevectors."]}, "run_times": {"this_property": ["r²SCAN+U relaxation in a fixed cell, 7 runs (22 atoms, 144 k-points, spin-polarised): from 56 s (2 steps) to 2.0 min (5 steps) on 16 vCPUs (AMD EPYC), summing to 12 min.", "r²SCAN+U finite-difference Γ-point phonons with their ground state, 3 runs (22 atoms, 48 k-points, spin-polarised): 21 to 27 min each on 16 vCPUs (Intel Xeon), summing to 70 min.", "Together these used 22 vCPU-hours."]}}